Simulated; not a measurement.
{"series": "Crystals of M2(C7H12NS2)4 (C7H12NS2 is CC1CCN(C(=S)[S-])CC1)", "what_changes": "the metal M, or the crystal's form", "about": "These values are gathered from the members' own records, and the series may have further members that aren't given here. A pair of members is compared in the methods that have both. The methods disagree on it if two put it in opposite orders, each by more than any stated margin, and it's otherwise too close to tell if one is within that margin. Signs are counted likewise. A percentage is null where the mean size is within the margin. Agreement between methods doesn't show that they're right.", "quantities": [{"quantity": "the static energy of sublimation, in kJ/mol", "methods_and_checks": ["Plane-wave PAW DFT in VASP 6.6.1, at 520 eV, without spin–orbit coupling. rev-vdW-DF2 relaxed the crystal, with its cell and in its starting symmetry unless a mode at Γ proved clearly unstable, and the free molecule. r²SCAN-D4, r²SCAN+rVV10 and, in all but the dearest crystals, PBE0-D4 are single points on those structures. The compound is taken to stay this crystal and to evaporate whole: melting, other crystal forms, the loss of a ligand and decomposition weren't calculated, so a value doesn't show that it can be sublimed. In a check against measurements, rev-vdW-DF2 met our marks for enthalpies and temperatures, but missed our mark for changes between like compounds. They're mostly halides, carbonyls, cyclopentadienyls and β-diketonates, with no amide or alkoxide. Some vibrations, single points and gases' shapes were redone after its first scores. On 69 measured crystals the enthalpy's mean error was 13% in rev-vdW-DF2, 13% in r²SCAN-D4, 19% in r²SCAN+rVV10 and 11% in PBE0-D4, with biases of +8%, +3%, +17% and +3%. Part of that is the measurements', as two of one compound differ by 13% on average, in the 39 that have several. In rev-vdW-DF2 the change between 92 like pairs was off by 14 kJ/mol (81% of its mean size), with the right sign in 40 of the 53 changes of 10 kJ/mol or more. On 29, the kelvins at which a measured pressure is reached were off by 8%, 12%, 8% and 12%, in that order of methods, and the pressures by a mean 1.0, 1.6, 1.0 and 1.7 powers of ten. For the 16 metal-organics, hypothetical packings included, log10 of the calculated pressure over the measured one averaged +1.2, +1.9, +0.1 and +2.4, and 9 M(acac)3's entropies of sublimation were 12 to 20% too high, which r²SCAN+rVV10's high enthalpies offset. Hypothetical packings were off by 24% in 25 enthalpies and 15% in 6 temperatures, in rev-vdW-DF2. The worst temperature, ZrBr4's, was off by -44%."], "members": [{"member": "Zn2(C7H12NS2)4 in P-1, COD 2207881", "rev-vdW-DF2": 279.7, "r²SCAN-D4": 247.3, "r²SCAN+rVV10": 279.4, "PBE0-D4": 251.2}, {"member": "Cd2(C7H12NS2)4 in P-1, COD 1551698", "note": "Free CdC14H24N2S4 (the monomer) has 2 modes under 15 cm⁻¹ in size. Unless it's only a group's turning, such a mode swings too far in the harmonic model, and each may overstate the pressure two to four times.", "rev-vdW-DF2": 283.9, "r²SCAN-D4": 248.4, "r²SCAN+rVV10": 284.4, "PBE0-D4": 252.2}], "agreement": {"margin": 2.0, "all methods": {"on_each_member's_sign": {"agree": 2, "disagree": 0}, "on_each_pair's_order": {"agree": 0, "disagree": 0, "too_close_to_tell": 1}}, "r²SCAN-D4 against rev-vdW-DF2": {"on_each_member's_sign": {"agree": 2, "disagree": 0}, "on_each_pair's_order": {"agree": 0, "disagree": 0, "too_close_to_tell": 1}, "mean_difference": -33.9, "mean_absolute_difference_as_percent_of_the_mean_size": 12.0, "mean_absolute_difference_in_changes_between_members_as_percent_of_their_mean_size": 73.8}, "r²SCAN+rVV10 against rev-vdW-DF2": {"on_each_member's_sign": {"agree": 2, "disagree": 0}, "on_each_pair's_order": {"agree": 1, "disagree": 0}, "mean_difference": 0.1, "mean_absolute_difference_as_percent_of_the_mean_size": 0.1, "mean_absolute_difference_in_changes_between_members_as_percent_of_their_mean_size": 19.0}, "PBE0-D4 against rev-vdW-DF2": {"on_each_member's_sign": {"agree": 2, "disagree": 0}, "on_each_pair's_order": {"agree": 0, "disagree": 0, "too_close_to_tell": 1}, "mean_difference": -30.1, "mean_absolute_difference_as_percent_of_the_mean_size": 10.7, "mean_absolute_difference_in_changes_between_members_as_percent_of_their_mean_size": 76.2}}}]}